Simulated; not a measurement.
{"film": "amorphous In–Ga–Zn oxide (In:Ga:Zn = 10:1:1)", "defect": "one added H", "series": "Added H atoms in amorphous In–Ga–Zn oxide (In:Ga:Zn = 10:1:1), from site to site", "method": "Plane-wave PAW DFT in our DFT code, at the one k-point (¼, ¼, ¼) and at the film's own fixed lattice. r²SCAN found the structures, with the middle of a smooth cutoff at 330 eV in the searches and then at 540 eV. HSE06, DD-PBE0 and HISS are single points at those structures, at 510 eV. DD-PBE0 has 1/ε∞ = 0.25 of exact exchange, by the film's calculated ε∞, and HISS is a double range-separated hybrid. An even number of electrons was relaxed without spin, and then tested for a lower magnetic state in r²SCAN, but in the hybrids only at saddles with a narrow gap. \"HSE06, relaxed\" is no single point, but has each structure converged again in HSE06. At each charge DFT relaxed starting structures about the site, and for a full shell that stayed there a learned potential proposed more. The lowest form at the site was taken, which needn't be the lowest in the cell. Where hops were searched, it then settled, step by step, into any lower minimum that it reaches with its electrons kept, either over less than 0.2 eV or, if that minimum is no hop away, by a way no higher than its lowest hop. Values are for the settled form unless they say otherwise. H was searched throughout one sphere, of radius 3.5 Å about an O, so its forms lie at different places. At +1 it's a hydroxyl. At −1 it was searched as H⁻ on metal, and separately as a hydroxyl beside two electrons that metals trap within 4.2 Å of the H, and a level takes the lower of those in each method unless it says otherwise. That second search mostly began by drawing two metals together as the O between them made way. It had no learned potential, hops or settling, so how fast its form arises is unknown, and charge 0 wasn't started from it. A hop moves an O or H by over 1.5 Å to another site, or changes what an H is bonded to. It keeps any trapped electrons at every minimum and saddle on its way, and in r²SCAN has a barrier back of at least 0.15 eV. Its barrier is r²SCAN's highest saddle over the start, with no zero-point energy or correction for images. Where it has several, those within 0.1 eV of that one were tested too, and some lower ones, as where its prefactor is large. Its rate adds the waiting time over any of them that lengthens the wait by a quarter or more in some method. An untested one may still be the slowest. A rate is along that one way, and counts no time in any minimum but the start. A hop's end may fall further. A single hop may be undone, so these aren't the activation energies of diffusion. Climbing-image nudged elastic bands (NEBs) ran towards the likeliest neighbouring minima. A saddle was sought at each hump, and any that converged was relaxed down both sides, until saddles, or NEBs with no hump, joined the two ends, or a few rounds had run. The lowest hops found are given, with each sort of end in turn. Rates are from harmonic transition-state theory with quantum modes and no thermal expansion, times Skodje and Truhlar's tunnelling factor for a parabolic barrier. A prefactor is one saddle's rate divided by exp(−barrier/kT), so it includes the zero-point energy, which the barrier leaves out. Every method's rate has r²SCAN's prefactor, in which any other mode within 15 cm⁻¹ of zero counts as 15. The modes are the whole cell's, at the lower cutoff. Structures and charges are r²SCAN's. In, Ga and Zn count as bonded to O within 2.65, 2.35 and 2.5 Å, and to H within 2.45, 2.2 and 2.25. A bond to O is broken or made if it passes that by 0.15 Å on both sides. Coordinates are in Å from the O, the vacant site, the H or the middle of two H.", "film's_making": "The film is modelled by 7 cubic, periodic and stoichiometric cells of 177 atoms, with no surface and no hydrogen of their own. A learned potential cooled each from a melt, at 30 K/ps from 1,900 to 700 K, at no pressure. Most compositions were cooled more slowly, but those like this one then tend to crystallise. 1 more of this film's cells was dropped for beginning to crystallise. r²SCAN relaxed the cells to zero pressure, though a cube keeps a shear stress of about 1 GPa, and aged them: it put a vacancy (neutral, and +2) or a proton at each O, or a hydride beside each metal atom, relaxed, undid that and relaxed again, and kept any form that was over 0.04 eV lower with no O–O or metal–metal bond. A wider search can still find lower ones. A sputtered or ALD film isn't made so, and its structure may differ.", "known_errors": "At 34 sites r²SCAN's search was repeated with twice the effort and another seed. Of their 50 lowest barriers, 37 stayed within 0.05 eV. The rest moved by a median of 24%, and three several-fold, mostly as the defect began in another form. At the full cutoff and with opposite finite differences, 12 hops' r²SCAN prefactors moved by 0.08 of a decade (root mean square; 20%), but the harmonic approximation itself wasn't tested. Converged again in cells eight times as large, in r²SCAN at the lower cutoff, 61 barriers moved by 0.10 eV (root mean square; 12% of their mean), and most where the defect rearranges the film widely. Nine more had saddles whose filled level lay over r²SCAN's conduction edge or within 0.3 eV of it, and at least four of those ionised. Even with their electrons kept at the defect, the nine fell by 25% on average (17% in HSE06 at those structures), and two by over 75%. At the same structures, 31 r²SCAN barriers differed in VASP by 0.05 eV (root mean square; 6%). Against the RPA at the same structures, 36 barriers of defects with H were on average 12% lower in r²SCAN, and 7 to 8% in HSE06 and DD-PBE0, while HISS's scattered by 12%. For 24 of bare vacancies, the root mean square difference was 5% in HSE06 and DD-PBE0, 10% in r²SCAN and 14% in HISS. ", "lab_check": "We found no measurement of single hops in a film, or of H⁻'s, so only H⁺'s long-range diffusion was tested. For H⁺ in crystalline In₂O₃, HSE06's diffusivity at 450 °C was 6 times the measured one, within our bar of 30 times, but its activation energy was 44% (0.21 eV) too high, which misses our bar of 25%. In amorphous InGaZnO₄, HSE06's diffusivity (a geometric mean of eight cells) was off from four measured ones by a factor of 12 (from the logarithms' root mean square), within the bar of 30, being about 12 times too low at 100 °C and 19 times too high at 400. Its activation energy was 54% (0.44 eV) over the slope through those four, which misses the bar of 25%, and the other methods' were 46 to 68% over. The search was widened after the first comparison, in which HSE06 had a factor of 14 and 61%. The four are from one study, by way of a later paper's figure, of films rich in H whose ratio we took to be 1:1:1, and don't lie on one line: deuterium's slope up to 200 °C is 0.89 eV, and H's from 300 °C is 1.29. In crystalline ZnO, where we set no bar as measured slopes disagree, HSE06's diffusivity at 300 °C was about 85 times two measured ones, which traps may lower. Models of films' anneals and transistors' drift that were built on like calculations have missed their tests against measurements.", "cell": {"atoms": "In60 Ga6 Zn6 O105", "side_Å": 13.36, "film's_density_g/cm³": 6.57}, "site": "cell 4, site 170, an O that was chosen at random, apart from its cell's others", "charges": [{"charge": "+1", "start": {"hydrogen_is": "a hydroxyl", "hydrogen": [{"nearest_O_Å": 0.974, "next_O_Å": 2.03, "between_those_O_Å": 2.84, "nearest_O's_metals": "In at 2.21 Å (6 O), In at 2.27 Å (6 O), In at 2.34 Å (6 O)", "Bader_charge_e": 0.59}]}, "search": "32 relaxations at neighbouring places, 47 NEBs and 52 saddles", "hops": [{"hop": "the proton moves to another O", "saddles_on_the_way": 5, "at_the_highest": "H turns on its O", "H_moves_Å": [1.08], "film's_change": {"furthest_move": "O by 2.31 Å", "move_over_0.5_Å": "9 O and 1 In", "bonds_broken": "8 In–O", "bonds_made": "3 In–O and 1 Zn–O"}, "saddle": {"its_unstable_mode_moves_most": "H", "hydrogen": [{"nearest_O_Å": 0.967, "next_O_Å": 2.11, "between_those_O_Å": 3.04, "nearest_O's_metals": "In at 2.08 Å (5 O), In at 2.15 Å (6 O)", "Bader_charge_e": 0.56}], "atoms_within_3.5_Å_of_the_moving_H_xyz": "H 0.00 0.00 0.00; O -0.10 0.61 -0.74; O 0.86 -1.42 1.31; In -1.00 -2.08 0.58; In 1.80 1.45 -0.66; In -1.91 0.36 -1.87; O -0.33 -2.39 -1.36; O -2.67 -0.93 -0.02; O 2.25 -0.50 -1.67; O 2.76 0.41 0.94; O 0.65 1.98 2.38; In 1.45 0.10 2.85; O -2.51 1.96 -0.59; In 2.80 -1.68 0.21; O 0.71 3.37 -0.32; In 0.94 -1.52 -3.01", "imaginary_wavenumber_cm⁻¹": 354}, "end": {"hydrogen_is": "a hydroxyl", "hydrogen": [{"nearest_O_Å": 1.009, "next_O_Å": 1.58, "between_those_O_Å": 2.48, "nearest_O's_metals": "In at 2.07 Å (6 O), In at 2.13 Å (6 O), In at 2.53 Å (6 O)", "Bader_charge_e": 0.63}]}, "end_over_the_start_eV": {"r²SCAN": 1.14, "HSE06": 1.09, "DD-PBE0": 1.1, "HISS": 1.15, "HSE06, relaxed": 1.08}, "barrier_eV": {"r²SCAN": 1.46, "HSE06": 1.36, "DD-PBE0": 1.36, "HISS": 1.37, "HSE06, relaxed": 1.37}, "barrier's_range_across_methods": {"eV": 0.1, "percent_of_their_mean": 7}, "repeats": [{"method": "Exact exchange with RPA correlation in our DFT code, on r²SCAN's orbitals, with a screening cutoff of 200 eV and at the same k-point and structures. The program warns of so coarse a mesh, but in one InGaZnO₄ cell a 2×2×2 one moved a level and two barriers by under 0.01 eV (about 1% of a barrier).", "barrier_eV": 1.34}], "zero-point_change_eV": 0.02, "other_saddles_that_slow_it": [{"over_r²SCAN's_highest_eV": {"r²SCAN": -0.15, "HSE06": -0.2, "DD-PBE0": -0.2, "HISS": -0.29}, "imaginary_wavenumber_cm⁻¹": 68, "zero-point_change_eV": 0.08, "prefactor_THz": {"100 °C": 0.017, "250 °C": 0.024, "400 °C": 0.028}}], "rates": {"100 °C": {"prefactor_THz": 0.18, "log10_of_the_rate_per_second": {"r²SCAN": -8.4, "HSE06": -7.1, "DD-PBE0": -7.1, "HISS": -7.2, "HSE06, relaxed": -7.3}, "range_in_decades": 1.3, "H's_rate_over_D's": 1.4}, "250 °C": {"prefactor_THz": 0.2, "log10_of_the_rate_per_second": {"r²SCAN": -2.8, "HSE06": -1.8, "DD-PBE0": -1.9, "HISS": -1.9, "HSE06, relaxed": -2.0}, "range_in_decades": 1.0, "H's_rate_over_D's": 1.3}, "400 °C": {"prefactor_THz": 0.21, "log10_of_the_rate_per_second": {"r²SCAN": 0.2, "HSE06": 1.1, "DD-PBE0": 1.0, "HISS": 1.1, "HSE06, relaxed": 1.0}, "range_in_decades": 0.8, "H's_rate_over_D's": 1.2}}, "notes": ["Its rates, and H's over D's (in r²SCAN), count the other saddle given too, while the barrier and the prefactor beside them are those of r²SCAN's highest alone. A height over it is from single points at both saddles, as the search left them, with spin tested only at a narrow gap. Relaxed HSE06 takes HSE06's."]}, {"hop": "the proton moves to another O", "saddles_on_the_way": 5, "H_moves_Å": [3.29], "film's_change": {"furthest_move": "O by 2.83 Å", "move_over_0.5_Å": "8 O and 2 In", "bonds_broken": "10 In–O", "bonds_made": "4 In–O and 1 Zn–O"}, "saddle": {"its_unstable_mode_moves_most": "H", "hydrogen": [{"nearest_O_Å": 0.972, "next_O_Å": 2.24, "between_those_O_Å": 2.9, "nearest_O's_metals": "In at 2.19 Å (6 O), In at 2.30 Å (6 O), In at 2.44 Å (6 O), In at 2.60 Å (5 O)", "Bader_charge_e": 0.55}], "atoms_within_3.5_Å_of_the_moving_H_xyz": "H 0.00 0.00 0.00; O 0.89 -0.31 -0.23; O -0.91 1.91 -0.73; In 0.57 2.09 0.72; In -0.16 -1.27 -1.89; O -1.46 -1.87 -0.03; In 1.69 -1.30 1.69; O 1.57 0.87 2.21; O -0.22 -1.08 2.75; In -2.79 0.94 -0.73; O -2.05 -0.37 -2.30; In 3.07 0.35 -1.13; In -2.08 -1.66 1.97; O 2.34 2.41 -0.34", "imaginary_wavenumber_cm⁻¹": 266}, "end": {"hydrogen_is": "a hydroxyl", "hydrogen": [{"nearest_O_Å": 1.015, "next_O_Å": 1.56, "between_those_O_Å": 2.53, "nearest_O's_metals": "In at 2.20 Å (6 O), In at 2.28 Å (5 O), In at 2.29 Å (6 O)", "Bader_charge_e": 0.62}]}, "end_over_the_start_eV": {"r²SCAN": 1.81, "HSE06": 1.68, "DD-PBE0": 1.69, "HISS": 1.69, "HSE06, relaxed": 1.69}, "barrier_eV": {"r²SCAN": 2.12, "HSE06": 2.05, "DD-PBE0": 2.05, "HISS": 2.08, "HSE06, relaxed": 2.05}, "barrier's_range_across_methods": {"eV": 0.07, "percent_of_their_mean": 3}, "zero-point_change_eV": 0.02, "rates": {"100 °C": {"prefactor_THz": 0.26, "log10_of_the_rate_per_second": {"r²SCAN": -17.2, "HSE06": -16.3, "DD-PBE0": -16.3, "HISS": -16.7, "HSE06, relaxed": -16.3}, "range_in_decades": 0.9, "H's_rate_over_D's": 1.2}, "250 °C": {"prefactor_THz": 0.29, "log10_of_the_rate_per_second": {"r²SCAN": -8.9, "HSE06": -8.3, "DD-PBE0": -8.3, "HISS": -8.6, "HSE06, relaxed": -8.3}, "range_in_decades": 0.6, "H's_rate_over_D's": 1.2}, "400 °C": {"prefactor_THz": 0.3, "log10_of_the_rate_per_second": {"r²SCAN": -4.4, "HSE06": -3.9, "DD-PBE0": -3.9, "HISS": -4.1, "HSE06, relaxed": -3.9}, "range_in_decades": 0.5, "H's_rate_over_D's": 1.2}}}, {"hop": "the proton moves to another O", "saddles_on_the_way": 5, "H_moves_Å": [5.17], "film's_change": {"furthest_move": "O by 2.78 Å", "move_over_0.5_Å": "8 O and 3 In", "bonds_broken": "10 In–O", "bonds_made": "4 In–O and 1 Zn–O"}, "saddle": {"its_unstable_mode_moves_most": "H", "hydrogen": [{"nearest_O_Å": 1.246, "next_O_Å": 1.28, "between_those_O_Å": 2.44, "nearest_O's_metals": "In at 2.21 Å (5 O), In at 2.23 Å (5 O), In at 2.26 Å (6 O)", "Bader_charge_e": 0.59}], "atoms_within_3.5_Å_of_the_moving_H_xyz": "H 0.00 0.00 0.00; O -1.22 -0.07 0.23; O 1.20 0.16 0.42; In -0.03 -0.30 2.08; O -0.10 1.62 -1.88; O 0.52 -2.29 1.12; In 1.81 1.62 -1.15; In -2.02 1.58 -1.09; In 2.45 -1.72 0.07; O -0.04 -2.12 -2.19; O -0.77 1.70 2.47; O 2.65 -0.28 -1.68; In -0.60 -3.23 -0.41; O 1.36 3.01 0.49; In -3.22 -1.04 0.40", "imaginary_wavenumber_cm⁻¹": 1363}, "end": {"hydrogen_is": "a hydroxyl", "hydrogen": [{"nearest_O_Å": 0.978, "next_O_Å": 1.71, "between_those_O_Å": 2.63, "nearest_O's_metals": "In at 2.14 Å (5 O), In at 2.20 Å (5 O), In at 2.64 Å (6 O)", "Bader_charge_e": 0.57}]}, "end_over_the_start_eV": {"r²SCAN": 1.43, "HSE06": 1.34, "DD-PBE0": 1.34, "HISS": 1.37, "HSE06, relaxed": 1.34}, "barrier_eV": {"r²SCAN": 2.22, "HSE06": 2.21, "DD-PBE0": 2.22, "HISS": 2.36, "HSE06, relaxed": 2.22}, "barrier's_range_across_methods": {"eV": 0.14, "percent_of_their_mean": 6}, "zero-point_change_eV": -0.09, "rates": {"100 °C": {"prefactor_THz": 53.0, "log10_of_the_rate_per_second": {"r²SCAN": -16.2, "HSE06": -16.2, "DD-PBE0": -16.3, "HISS": -18.1, "HSE06, relaxed": -16.2}, "range_in_decades": 1.9, "H's_rate_over_D's": 9.2}, "250 °C": {"prefactor_THz": 8.2, "log10_of_the_rate_per_second": {"r²SCAN": -8.5, "HSE06": -8.4, "DD-PBE0": -8.5, "HISS": -9.8, "HSE06, relaxed": -8.5}, "range_in_decades": 1.4, "H's_rate_over_D's": 3.7}, "400 °C": {"prefactor_THz": 3.7, "log10_of_the_rate_per_second": {"r²SCAN": -4.0, "HSE06": -4.0, "DD-PBE0": -4.1, "HISS": -5.1, "HSE06, relaxed": -4.0}, "range_in_decades": 1.1, "H's_rate_over_D's": 2.7}}}], "notes": ["The search ended while the defect was still finding lower forms, so few of this one's hops were tried."]}, {"charge": "−1", "start": {"hydrogen_is": "H on metal", "hydrogen": [{"nearest_O_Å": 2.84, "its_metals": "In at 1.76 Å (4 O), In at 2.13 Å (5 O)", "Bader_charge_e": -0.38}]}, "search": "22 relaxations at neighbouring places, 9 NEBs and 8 saddles", "ionising": "It can give electrons to the conduction band, as it becomes a hydroxyl. In r²SCAN the lowest such way found has its top 0.89 eV over the start. That is only an upper bound, and has no rate, since the band lies well over its true edge at this k-point. That way is lower than any hop that was found at this charge, so in r²SCAN it would probably ionise first.", "hops": [{"hop": "from H on metal to a hydroxyl", "saddles_on_the_way": 1, "H_moves_Å": [2.27], "film's_change": {"furthest_move": "O by 0.95 Å", "move_over_0.5_Å": "3 O and 1 In", "bonds_broken": "2 In–O", "bonds_made": "1 In–O"}, "saddle": {"its_unstable_mode_moves_most": "H", "hydrogen": [{"nearest_O_Å": 1.537, "its_metals": "In at 1.79 Å (4 O)", "Bader_charge_e": 0.0}], "atoms_within_3.5_Å_of_the_moving_H_xyz": "H 0.00 0.00 0.00; O -0.12 -0.87 1.26; In -0.65 1.63 -0.37; Zn 0.32 -2.71 0.68; In 1.71 -0.42 2.25; O 0.99 -2.45 -1.10; O -2.45 1.09 1.01; O 2.91 -0.08 0.40; O 1.49 1.88 1.76; In -1.95 -0.69 2.17; In 2.48 1.92 -0.26; O -2.23 1.93 -1.81", "imaginary_wavenumber_cm⁻¹": 966}, "end": {"hydrogen_is": "a hydroxyl", "hydrogen": [{"nearest_O_Å": 0.985, "next_O_Å": 2.51, "between_those_O_Å": 2.91, "nearest_O's_metals": "Zn at 2.10 Å (4 O), In at 2.11 Å (5 O), In at 2.22 Å (6 O)", "Bader_charge_e": 0.53}], "trapped_electrons": {"of_the_highest_filled_level": "In with 3 O has 28% (and gains 0.91 e)"}}, "end_over_the_start_eV": {"r²SCAN": 0.19, "HSE06": 0.21, "DD-PBE0": 0.23, "HISS": 0.46}, "barrier_eV": {"r²SCAN": 1.0, "HSE06": 1.14, "DD-PBE0": 1.14, "HISS": 1.39, "HSE06, relaxed": 1.12}, "barrier's_range_across_methods": {"eV": 0.39, "percent_of_their_mean": 33}, "repeats": [{"method": "Exact exchange with RPA correlation in our DFT code, on r²SCAN's orbitals, with a screening cutoff of 200 eV and at the same k-point and structures. The program warns of so coarse a mesh, but in one InGaZnO₄ cell a 2×2×2 one moved a level and two barriers by under 0.01 eV (about 1% of a barrier).", "barrier_eV": 1.19}], "zero-point_change_eV": -0.09, "rates": {"100 °C": {"prefactor_THz": 1300.0, "log10_of_the_rate_per_second": {"HSE06": -0.2, "DD-PBE0": -0.3, "HISS": -3.6, "HSE06, relaxed": 0.1}, "range_in_decades": 3.7, "H's_rate_over_D's": 2.5}, "250 °C": {"prefactor_THz": 650.0, "log10_of_the_rate_per_second": {"HSE06": 3.9, "DD-PBE0": 3.8, "HISS": 1.4, "HSE06, relaxed": 4.1}, "range_in_decades": 2.6, "H's_rate_over_D's": 1.8}, "400 °C": {"prefactor_THz": 480.0, "log10_of_the_rate_per_second": {"HSE06": 6.2, "DD-PBE0": 6.1, "HISS": 4.3, "HSE06, relaxed": 6.3}, "range_in_decades": 2.0, "H's_rate_over_D's": 1.6}}, "notes": ["At the saddle, in r²SCAN, the highest filled level lies over the conduction edge or within 0.3 eV of it, so in a larger cell the band may take its electrons.", "At the end, in r²SCAN and HSE06, the highest filled level lies over the conduction edge or within 0.3 eV of it, so in a larger cell the band may take its electrons.", "At the end, relaxing in HSE06 led to another structure, with a move of 0.9 Å, so that has no value."]}]}], "note_on_the_runs": "A run of rough relaxations has up to four, with the time of all and the steps of the longest.", "run_times": ["rough r²SCAN relaxations of a search, in our DFT code, 11 runs (178 atoms): 157 to 798 s each on 8 vCPUs (AMD EPYC).", "rough r²SCAN bands, with their saddles and descents, in our DFT code, 56 runs (178 atoms): 119 to 3,207 s each on 8 vCPUs (AMD EPYC).", "rough r²SCAN relaxations of a search, in our DFT code, 5 runs (178 atoms): 574 to 1,424 s each on 4 vCPUs (Intel Xeon).", "r²SCAN saddle search and single point, in our DFT code, 5 runs (178 atoms): 235 to 523 s each on 8 vCPUs (AMD EPYC, Intel Xeon).", "single points in HSE06, DD-PBE0, HISS, with the search for lower states, in our DFT code, 6 runs (178 atoms): 41 to 54 s each on one H100.", "HSE06 saddle search and single point, in our DFT code, 3 runs (178 atoms): 33 to 36 s each on one H100.", "r²SCAN relaxation and single point, in our DFT code, 4 runs (178 atoms): 204 to 442 s each on 8 vCPUs (AMD EPYC, Intel Xeon).", "HSE06 relaxation and single point, in our DFT code, 3 runs (178 atoms): 27 to 29 s each on one H100.", "the whole cell's rough r²SCAN force constants, by finite differences, in our DFT code, 5 runs (178 atoms): 221 to 246 s each on one H100.", "single point with r²SCAN, then the RPA, in our DFT code, 2 runs (178 atoms): 355 to 356 s each on one H100.", "single points in HSE06, DD-PBE0, HISS, with the search for lower states, in our DFT code, 2 runs (178 atoms): 45 to 63 s each on one H200.", "HSE06 saddle search and single point, in our DFT code (178 atoms): 36 s on one H200.", "HSE06 relaxation and single point, in our DFT code (178 atoms): 24 s on one H200.", "the whole cell's rough r²SCAN force constants, by finite differences, in our DFT code, 2 runs (178 atoms): 200 to 203 s each on one H200.", "single point with r²SCAN, then the RPA, in our DFT code, 2 runs (178 atoms): 111 to 120 s each on one H200.", "single points in r²SCAN, HSE06, DD-PBE0, HISS, with the search for lower states, in our DFT code, 2 runs (178 atoms): 49 to 63 s each on one H100."]}